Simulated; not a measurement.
{"case": "Pt in place of Ti at the interface of C54-TiSi₂(111) on Si(001)", "method": "The results below are calculated by density functional theory, and not measured. Each follows the name of its functional. The learned potential PET-MAD relaxed 257 starting structures. From its lowest and undistorted sites, r²SCAN in our DFT code (PAW, 500 eV, Gaussian smearing of 0.1 eV) relaxed 23 to 0.02 eV/Å on a shifted 3×2 k-mesh, and gave the listed sites' values on 6×4. The slab has a dipole correction. Its two ends are held, at the distance that PET-MAD's relaxation or else the clean cell gave, unless r²SCAN's stress across it was over 0.3 GPa and so reset that. HSE06, also in our DFT code, ran on the whole cell at r²SCAN's structures. Its value is its difference from r²SCAN on 3×2, added to r²SCAN's. Taking that on 2×1 instead moves the energies and shifts that are given by up to 0.06 eV. For 3 of HSE06's sites our DFT code warned that a state with a gap or unpaired electrons might lie lower, which wasn't pursued. Band edges are the bulk crystal's in the same functional, placed in the cell by the potential at its atoms. For the lower density, only each region's lowest site, and any undistorted rival of a distorted one, were relaxed again by r²SCAN in a wider cell, with spin where they had it and values on 3×3. The meshes leave a change of under about 0.03 eV between the densities unresolved. A site has spin only where a moment is given. Nothing has spin–orbit coupling.", "check_against_measurements": "This method failed its check against measurements: r²SCAN missed 14 segregation and partition energies at silicides and germanides by 0.46 eV (root mean square), against 0.28 eV for guessing zero, though nearly all of those rest on one study each and about half weren't at equilibrium. Its shifts at the lowest site missed 22 measured changes in the effective barrier, mostly at unknown densities of dopant, by 0.26 eV, against 0.29 eV for guessing no change, and had the right sign for only 11 of the 15 that were 0.1 eV or more. No measurement tested the segregation energy from the semiconductor's interior, which site is lowest, the barriers themselves, or any value in HSE06 or at the lower density.", "numerical_checks": "In 24 cases at contacts, r²SCAN single points in VASP came within 0.08 eV of our DFT code's for one segregation energy each and any shift, and a finer k-mesh moved those by up to 0.04 eV. A longer search found no lower site for that energy but for a form of Se in Si that only a dense sheet can take. A slab thinner by a fifth moved four dopants' energies at one contact by up to 0.07 eV from the semiconductor's interior and 0.13 eV from the metal's.", "limits": "This is one ordered interface at 0 K, with one dopant atom in each cell. It has no steps, dislocations, vacancies, clusters or second phases, which can dominate a real sample, and nothing tests whether so much of the dopant would dissolve.", "interface": "Calculated figures here are r²SCAN's, unless another method is named. C54-TiSi₂ (space group Fddd, with a = 8.23, b = 4.78 and c = 8.52 Å before straining) is laid with its (111) face on Si(001), and its [1 0 −1] direction along the semiconductor's [1 1 0]. The semiconductor has r²SCAN's own lattice, and the contact is strained to fit it, by −2.5% along that direction and +1.2% across it, with a shear strain of 1.3%. That leaves it under a mean compression of 1.7 GPa, which a relaxed film lacks. That stress raises a dopant's energy inside the contact by about 0.05 eV for each 5 Å³ that it adds, and does the opposite for one that shrinks the crystal. This orientation was picked because it fits a small cell, and needn't be the one in which a real film grows. The Si ends in a plane of 6 Si, with 2 bonds between those atoms. The next plane has 1 Si, and the one over it 4 Ti and 3 Si. At the interface, 1 Si lies off the contact's own sites, and is counted with it. The bonds from the semiconductor to the contact, up to 1.2 times the sum of the covalent radii, are 19 Si–Ti of 2.52 to 3.12 Å and 5 Si–Si of 2.36 to 2.57 Å. The slab has 30 Å of the semiconductor under 16 Å of the contact. The contact's far face is held on the strained crystal's sites, and is bare. Hydrogen closes every bond of the semiconductor's far face. The learned potential PET-MAD searched over where each crystal ends and how the two lie, with single atoms of Ti and Si added or removed, and r²SCAN relaxed 10 of its lowest structures. The lowest of those was taken. Short anneals with that potential then found no lower arrangement of the same atoms. The search may have missed a lower structure, and kept only abrupt ones, so any mixing or further reaction of the two crystals is left out. The structure wasn't compared with a measured one.", "definitions": "The segregation energy is that of the cell with Pt on the lowest site found at the interface, less that with it on the lowest found in one side's interior, both in place of Ti. It is negative where the dopant prefers the interface, which reaches from about 4.0 Å under the boundary to 3.9 Å over it. The boundary is the height at which Si, below, meets C54-TiSi₂. The energies in sites count from that lowest site at the interface. Every cell is neutral and has one dopant, so in an interior too the dopants form a sheet. Its carriers can pass to the other side, 1 to 2 nm away, so that reference isn't a bulk crystal's at a set Fermi level. The shift is the doped cell's barrier for electrons less the clean cell's, from the electrostatic potential at the deep atoms of each side, so that it includes any band bending in the first 1 to 2 nm. The barrier for holes changes by as much the other way. A barrier lies between the Fermi level and a band edge of bulk Si, and is negative where the Fermi level is in that band. Pt was also tried in place of Si or as an interstitial, with DFT only where the potential put that near the lowest. Sites that replace different atoms are compared at the chemical potentials that the crystals Si and TiSi₂ set.", "warnings": ["Some of these results are doubtful; see the notes after them."], "dopant_density_in_1e14_per_cm2": 1.12, "segregation_energy_eV": {"from the interior of C54-TiSi₂": {"r2SCAN": -1.63, "HSE06": -1.64}}, "electron_barrier_shift_eV": {"r2SCAN": 0.15, "HSE06": 0.17}, "lowest_site_at_the_interface": {"relaxed_in": "r2SCAN", "place": "the second atomic layer of C54-TiSi₂", "sort": "in place of Ti", "height_over_the_boundary_A": 1.3, "neighbours": "6 Si at 2.34 to 2.66 Å and 3 Ti at 2.93 to 3.26 Å", "replaces_atom": 181, "moved_off_that_site_A": 0.6}, "barriers_eV": {"r2SCAN": {"clean": {"for electrons": 0.34, "for holes": 0.44}, "doped": {"for electrons": 0.49, "for holes": 0.29}}, "HSE06": {"clean": {"for electrons": 0.49, "for holes": 0.66}, "doped": {"for electrons": 0.66, "for holes": 0.49}}}, "at_a_lower_density_in_r2SCAN": {"dopant_density_in_1e14_per_cm2": 0.56, "segregation_energy_eV": {"from the interior of C54-TiSi₂": -1.63}, "electron_barrier_shift_eV": 0.07, "neighbours_at_the_interface": "7 Si at 2.34 to 3.18 Å and 3 Ti at 2.93 to 3.25 Å"}, "over_all_sorts_of_site_in_r2SCAN": {"lowest_sort": {"at the interface": "in place of Si", "inside Si": "in place of Si", "inside C54-TiSi₂": "in place of Ti"}, "segregation_energy_eV": {"from the interior of Si": -2.51, "from the interior of C54-TiSi₂": -1.95}, "electron_barrier_shift_eV": 0.12}, "sites": [{"relaxed_in": "r2SCAN", "place": "the interior of Si", "sort": "in place of Si", "height_over_the_boundary_A": -14.2, "neighbours": "4 Si at 2.34 to 2.36 Å", "replaces_atom": 87, "counts_as_the_interface": false, "energy_eV": {"r2SCAN": 2.19}}, {"relaxed_in": "r2SCAN", "place": "the first atomic layer of Si", "sort": "in place of Si", "height_over_the_boundary_A": -0.3, "neighbours": "5 Si at 2.39 to 2.54 Å and 4 Ti at 2.72 to 3.33 Å", "replaces_atom": 134, "counts_as_the_interface": true, "energy_eV": {"r2SCAN": -0.32, "HSE06": -0.14}, "electron_barrier_shift_eV": {"r2SCAN": 0.12, "HSE06": 0.13}}, {"relaxed_in": "r2SCAN", "place": "the second atomic layer of C54-TiSi₂", "sort": "in place of Ti", "height_over_the_boundary_A": 1.3, "neighbours": "6 Si at 2.34 to 2.66 Å and 3 Ti at 2.93 to 3.26 Å", "replaces_atom": 181, "moved_off_that_site_A": 0.6, "counts_as_the_interface": true, "energy_eV": {"r2SCAN": 0.0, "HSE06": 0.0}, "electron_barrier_shift_eV": {"r2SCAN": 0.15, "HSE06": 0.17}}, {"relaxed_in": "r2SCAN", "place": "the second atomic layer of C54-TiSi₂", "sort": "in place of Ti", "height_over_the_boundary_A": 1.3, "neighbours": "6 Si at 2.34 to 2.71 Å and 3 Ti at 2.98 to 3.27 Å", "replaces_atom": 151, "moved_off_that_site_A": 0.6, "largest_move_of_another_atom_A": 0.7, "counts_as_the_interface": true, "energy_eV": {"r2SCAN": 0.75}, "electron_barrier_shift_eV": {"r2SCAN": 0.02}}, {"relaxed_in": "r2SCAN", "place": "the second atomic layer of C54-TiSi₂", "sort": "in place of Ti", "height_over_the_boundary_A": 1.4, "neighbours": "7 Si at 2.35 to 2.88 Å and 3 Ti at 3.02 to 3.09 Å", "replaces_atom": 171, "moved_off_that_site_A": 0.5, "counts_as_the_interface": true, "energy_eV": {"r2SCAN": 0.61}, "electron_barrier_shift_eV": {"r2SCAN": 0.03}}, {"relaxed_in": "r2SCAN", "place": "the third atomic layer of C54-TiSi₂", "sort": "in place of Ti", "height_over_the_boundary_A": 2.0, "neighbours": "9 Si at 2.46 to 2.91 Å and 4 Ti at 3.10 to 3.29 Å", "replaces_atom": 182, "counts_as_the_interface": true, "energy_eV": {"r2SCAN": 1.12}, "electron_barrier_shift_eV": {"r2SCAN": 0.01}}, {"relaxed_in": "r2SCAN", "place": "the third atomic layer of C54-TiSi₂", "sort": "in place of Ti", "height_over_the_boundary_A": 2.1, "neighbours": "8 Si at 2.43 to 3.05 Å and 4 Ti at 3.01 to 3.34 Å", "replaces_atom": 162, "moved_off_that_site_A": 0.4, "largest_move_of_another_atom_A": 0.6, "counts_as_the_interface": true, "energy_eV": {"r2SCAN": 0.73}, "electron_barrier_shift_eV": {"r2SCAN": 0.03}}, {"relaxed_in": "r2SCAN", "place": "the interior of C54-TiSi₂", "sort": "in place of Ti", "height_over_the_boundary_A": 8.4, "neighbours": "10 Si at 2.52 to 2.98 Å and 4 Ti at 3.09 to 3.27 Å", "replaces_atom": 208, "counts_as_the_interface": false, "energy_eV": {"r2SCAN": 1.74}}, {"relaxed_in": "r2SCAN", "place": "the interior of C54-TiSi₂", "sort": "in place of Ti", "height_over_the_boundary_A": 9.3, "neighbours": "10 Si at 2.52 to 2.98 Å and 4 Ti at 3.07 to 3.28 Å", "replaces_atom": 193, "counts_as_the_interface": false, "energy_eV": {"r2SCAN": 1.63, "HSE06": 1.64}}], "change_in_an_electrons_potential_energy": {"about": "In r²SCAN, with the dopant on that lowest site: the median over the other atoms in slices of 4 Å, against the deep atoms of Si.", "height_over_the_boundary_A": [-30, -26, -22, -18, -14, -10, -6, -2, 2, 6, 10, 14], "eV": [0.0, 0.0, 0.0, 0.0, 0.0, 0.0, 0.0, -0.01, -0.16, -0.15, -0.15, -0.15]}, "structures": {"about": "Cartesian positions in Å, both relaxed in r²SCAN. The doped one has the lowest site at the interface, and began from PET-MAD's relaxed structure. Atoms count from 1.", "cell": [[7.6993, 0.0, 0.0], [0.0, 11.5489, 0.0], [0.0, 0.0, 60.6625]], "boundary_z": 38.3, "held_atoms": [1, 2, 9, 10, 17, 18, 25, 26, 33, 34, 41, 42, 49, 50, 51, 52, 53, 54, 55, 56, 57, 58, 59, 60, 203, 204, 205, 206, 219, 220, 221, 222, 235, 236, 237, 238, 251, 252, 253, 254], "clean": ["Si 1.613 9.619 7.873", "Si 1.961 11.544 9.159", "Si 3.881 7.694 10.517", "Si 3.844 9.618 11.877", "Si 5.769 5.768 13.237", "Si 5.772 7.693 14.598", "Si 7.697 3.843 15.958", "Si 7.697 5.767 17.319", "Si 1.613 1.920 7.873", "Si 1.961 3.844 9.159", "Si 3.881 11.543 10.518", "Si 3.844 1.919 11.877", "Si 5.769 9.618 13.237", "Si 5.772 11.542 14.598", "Si 7.697 7.692 15.958", "Si 7.697 9.617 17.319", "Si 1.613 5.769 7.873", "Si 1.961 7.694 9.159", "Si 3.881 3.844 10.517", "Si 3.844 5.769 11.877", "Si 5.769 1.918 13.237", "Si 5.772 3.843 14.597", "Si 7.697 11.542 15.958", "Si 7.697 1.918 17.319", "Si 5.462 9.619 7.874", "Si 5.810 11.544 9.159", "Si 0.032 7.694 10.517", "Si 7.694 9.618 11.877", "Si 1.920 5.768 13.237", "Si 1.922 7.693 14.597", "Si 3.847 3.843 15.957", "Si 3.847 5.767 17.319", "Si 5.462 1.920 7.873", "Si 5.811 3.844 9.159", "Si 0.032 11.543 10.517", "Si 7.694 1.919 11.877", "Si 1.920 9.618 13.237", "Si 1.922 11.542 14.597", "Si 3.847 7.692 15.958", "Si 3.847 9.617 17.319", "Si 5.462 5.769 7.874", "Si 5.810 7.694 9.159", "Si 0.032 3.844 10.517", "Si 7.694 5.769 11.877", "Si 1.920 1.918 13.237", "Si 1.922 3.843 14.597", "Si 3.847 11.542 15.958", "Si 3.847 1.918 17.318", "H 0.140 9.620 7.670", "H 2.180 9.618 6.500", "H 0.139 1.919 7.671", "H 2.179 1.920 6.500", "H 0.139 5.769 7.670", "H 2.180 5.769 6.500", "H 6.028 9.619 6.500", "H 3.989 9.619 7.672", "H 3.989 1.919 7.672", "H 6.028 1.919 6.500", "H 6.028 5.769 6.500", "H 3.989 5.769 7.673", "Si 1.922 1.918 18.679", "Si 1.922 3.842 20.042", "Si 3.847 11.541 21.400", "Si 3.848 1.915 22.763", "Si 5.773 9.617 24.120", "Si 5.771 11.537 25.488", "Si 7.699 7.697 26.848", "Si 7.698 9.619 28.219", "Si 1.932 5.773 29.555", "Si 1.918 7.683 30.941", "Si 3.842 3.825 32.275", "Si 1.922 5.766 18.680", "Si 1.922 7.691 20.041", "Si 3.847 3.842 21.404", "Si 3.848 5.766 22.766", "Si 5.772 1.914 24.126", "Si 5.774 3.837 25.489", "Si 7.696 11.537 26.847", "Si 0.001 1.908 28.211", "Si 1.924 9.614 29.587", "Si 1.938 11.531 30.966", "Si 3.855 7.686 32.285", "Si 1.922 9.616 18.680", "Si 1.923 11.542 20.039", "Si 3.847 7.690 21.402", "Si 3.847 9.617 22.761", "Si 5.773 5.765 24.128", "Si 5.775 7.696 25.483", "Si 0.002 3.836 26.849", "Si 0.001 5.767 28.201", "Si 1.923 1.901 29.579", "Si 1.928 3.847 30.904", "Si 3.872 0.005 32.345", "Si 5.771 1.918 18.679", "Si 5.771 3.842 20.041", "Si 7.696 11.542 21.398", "Si 7.696 1.914 22.763", "Si 1.921 9.619 24.119", "Si 1.923 11.538 25.488", "Si 3.843 7.698 26.831", "Si 3.843 9.607 28.213", "Si 5.761 5.772 29.539", "Si 5.775 7.672 30.925", "Si 7.695 3.896 32.238", "Si 5.772 5.767 18.680", "Si 5.772 7.691 20.041", "Si 7.696 3.840 21.403", "Si 7.696 5.765 22.763", "Si 1.922 1.913 24.123", "Si 1.921 3.838 25.482", "Si 3.847 11.536 26.853", "Si 3.846 1.913 28.212", "Si 5.768 9.608 29.574", "Si 5.761 11.537 30.927", "Si 7.689 7.646 32.308", "Si 5.771 9.616 18.679", "Si 5.771 11.542 20.038", "Si 7.696 7.691 21.402", "Si 7.696 9.619 22.759", "Si 1.921 5.765 24.123", "Si 1.918 7.695 25.477", "Si 3.844 3.836 26.844", "Si 3.842 5.775 28.182", "Si 5.775 1.917 29.570", "Si 5.760 3.863 30.905", "Si 7.678 11.518 32.282", "Si 3.830 5.750 33.620", "Si 5.869 1.981 35.017", "Si 5.734 3.862 36.501", "Si 0.124 11.241 37.838", "Si 3.899 9.591 33.672", "Si 5.705 5.711 35.012", "Si 5.696 7.583 36.441", "Si 7.649 4.513 37.838", "Si 3.860 1.950 33.712", "Si 5.806 9.567 35.093", "Si 5.909 0.021 36.325", "Si 0.091 7.155 37.721", "Si 0.005 5.739 33.724", "Si 1.812 1.990 34.929", "Si 1.864 3.818 36.444", "Si 3.823 0.622 37.142", "Si 7.676 9.575 33.644", "Si 1.980 5.737 35.074", "Si 1.965 7.712 36.377", "Si 3.824 2.926 37.617", "Si 7.666 1.963 33.528", "Si 1.930 9.582 34.946", "Si 1.792 0.007 36.178", "Si 3.771 7.650 37.939", "Ti 1.725 3.331 39.183", "Ti 4.665 9.131 40.071", "Si 3.154 7.198 40.528", "Si 3.262 5.378 38.974", "Si 2.482 4.306 41.379", "Ti 2.464 0.499 42.938", "Ti 5.565 6.344 43.834", "Si 4.046 4.374 44.209", "Si 4.740 5.311 41.680", "Si 3.982 2.467 42.602", "Ti 5.539 0.287 39.170", "Ti 0.909 6.141 40.026", "Si 6.990 4.340 40.477", "Si 7.066 2.334 39.066", "Si 6.293 1.379 41.383", "Ti 6.310 9.157 42.975", "Ti 1.717 3.456 43.843", "Si 0.180 1.515 44.238", "Si 0.859 2.430 41.706", "Si 0.127 11.156 42.688", "Ti 1.539 9.011 39.182", "Ti 4.736 3.364 40.068", "Si 3.208 1.419 40.447", "Si 3.116 11.001 39.068", "Si 2.390 10.050 41.391", "Ti 2.454 6.279 42.959", "Ti 5.562 0.557 43.862", "Si 4.027 10.153 44.234", "Si 4.690 11.066 41.708", "Si 3.981 8.251 42.633", "Ti 5.570 6.324 39.160", "Ti 0.888 0.459 40.163", "Si 7.080 10.033 40.670", "Si 6.706 9.175 38.554", "Si 6.286 7.250 41.322", "Ti 6.304 3.389 42.945", "Ti 1.711 9.206 43.854", "Si 0.184 7.255 44.225", "Si 0.868 8.129 41.669", "Si 0.132 5.358 42.611", "Si 3.283 1.521 45.115", "Ti 3.290 9.270 46.703", "Ti 6.403 3.544 47.595", "Si 4.872 1.588 47.964", "Si 5.558 2.528 45.438", "Si 4.819 11.232 46.355", "Si 4.126 10.286 48.872", "Ti 4.119 6.479 50.450", "Ti 7.243 0.750 51.350", "Si 5.714 10.343 51.711", "Si 6.411 11.287 49.181", "Si 5.654 8.439 50.104", "Si 4.971 7.536 52.580", "Ti 4.974 3.731 54.163", "Si 7.246 8.537 52.907", "Si 6.501 5.692 53.809", "Si 7.137 10.178 45.141", "Ti 7.141 6.381 46.703", "Ti 2.553 0.657 47.596", "Si 1.024 10.248 47.968", "Si 1.709 11.179 45.443", "Si 0.969 8.343 46.348", "Si 0.275 7.399 48.870", "Ti 0.271 3.592 50.449", "Ti 3.393 9.412 51.350", "Si 1.865 7.455 51.710", "Si 2.560 8.399 49.181", "Si 1.805 5.549 50.106", "Si 1.121 4.649 52.580", "Ti 1.124 0.843 54.163", "Si 3.396 5.649 52.907", "Si 2.651 2.805 53.809", "Si 3.284 7.298 45.125", "Ti 3.294 3.498 46.695", "Ti 6.403 9.315 47.602", "Si 4.873 7.357 47.967", "Si 5.558 8.289 45.449", "Si 4.818 5.463 46.340", "Si 4.127 4.511 48.867", "Ti 4.120 0.705 50.452", "Ti 7.243 6.523 51.352", "Si 5.715 4.566 51.711", "Si 6.410 5.513 49.181", "Si 5.655 2.664 50.102", "Si 4.971 1.762 52.580", "Ti 4.974 9.505 54.163", "Si 7.246 2.762 52.907", "Si 6.501 11.466 53.809", "Si 7.133 4.417 45.113", "Ti 7.140 0.613 46.700", "Ti 2.555 6.428 47.599", "Si 1.020 4.477 47.970", "Si 1.712 5.407 45.443", "Si 0.973 2.573 46.355", "Si 0.277 1.624 48.869", "Ti 0.271 9.368 50.449", "Ti 3.395 3.637 51.348", "Si 1.866 1.680 51.710", "Si 2.560 2.625 49.179", "Si 1.805 11.325 50.103", "Si 1.121 10.423 52.580", "Ti 1.124 6.618 54.163", "Si 3.396 11.424 52.907", "Si 2.651 8.579 53.809"], "doped": ["Si 1.613 9.619 7.768", "Si 1.961 11.544 9.053", "Si 3.882 7.698 10.416", "Si 3.850 9.624 11.778", "Si 5.776 5.777 13.140", "Si 5.781 7.703 14.504", "Si 7.707 3.857 15.867", "Si 7.710 5.782 17.231", "Si 1.613 1.920 7.768", "Si 1.961 3.844 9.053", "Si 3.882 11.548 10.416", "Si 3.850 1.925 11.778", "Si 5.776 9.627 13.140", "Si 5.781 11.553 14.504", "Si 7.707 7.706 15.867", "Si 7.710 9.632 17.230", "Si 1.613 5.769 7.768", "Si 1.961 7.694 9.053", "Si 3.882 3.848 10.415", "Si 3.850 5.774 11.777", "Si 5.776 1.928 13.140", "Si 5.781 3.854 14.503", "Si 7.707 11.556 15.867", "Si 7.710 1.933 17.230", "Si 5.462 9.619 7.768", "Si 5.810 11.544 9.054", "Si 0.033 7.698 10.415", "Si 7.699 9.624 11.777", "Si 1.926 5.777 13.140", "Si 1.932 7.703 14.504", "Si 3.858 3.857 15.867", "Si 3.861 5.782 17.231", "Si 5.462 1.920 7.768", "Si 5.811 3.844 9.054", "Si 0.033 11.548 10.415", "Si 7.700 1.924 11.778", "Si 1.926 9.627 13.141", "Si 1.932 11.553 14.504", "Si 3.858 7.706 15.867", "Si 3.861 9.632 17.230", "Si 5.462 5.769 7.769", "Si 5.810 7.694 9.054", "Si 0.033 3.848 10.415", "Si 7.700 5.774 11.777", "Si 1.926 1.928 13.141", "Si 1.931 3.854 14.504", "Si 3.858 11.556 15.867", "Si 3.860 1.933 17.230", "H 0.140 9.620 7.565", "H 2.180 9.619 6.395", "H 0.139 1.919 7.566", "H 2.179 1.920 6.395", "H 0.139 5.769 7.565", "H 2.180 5.769 6.395", "H 6.028 9.619 6.395", "H 3.989 9.619 7.567", "H 3.989 1.920 7.566", "H 6.028 1.920 6.395", "H 6.028 5.769 6.395", "H 3.989 5.769 7.567", "Si 1.937 1.936 18.594", "Si 1.940 3.861 19.959", "Si 3.866 11.564 21.320", "Si 3.869 1.939 22.686", "Si 5.796 9.645 24.046", "Si 5.797 11.567 25.416", "Si 7.724 7.728 26.778", "Si 7.727 9.651 28.150", "Si 1.961 5.808 29.488", "Si 1.950 7.716 30.874", "Si 3.870 3.875 32.226", "Si 1.937 5.785 18.595", "Si 1.940 7.711 19.958", "Si 3.866 3.864 21.323", "Si 3.870 5.791 22.687", "Si 5.795 1.941 24.050", "Si 5.800 3.868 25.412", "Si 7.722 11.570 26.780", "Si 0.029 1.946 28.142", "Si 1.954 9.649 29.518", "Si 1.975 11.578 30.882", "Si 3.885 7.723 32.222", "Si 1.937 9.635 18.594", "Si 1.940 11.561 19.956", "Si 3.866 7.714 21.322", "Si 3.869 9.641 22.684", "Si 5.797 5.794 24.050", "Si 5.801 7.724 25.409", "Si 0.028 3.870 26.776", "Si 0.029 5.799 28.134", "Si 1.956 1.947 29.505", "Si 1.961 3.886 30.844", "Si 3.898 0.049 32.269", "Si 5.786 1.936 18.593", "Si 5.789 3.861 19.959", "Si 7.715 11.565 21.318", "Si 7.719 1.938 22.686", "Si 1.944 9.647 24.046", "Si 1.950 11.568 25.418", "Si 3.871 7.729 26.762", "Si 3.875 9.638 28.146", "Si 5.792 5.807 29.479", "Si 5.812 7.706 30.869", "Si 7.733 3.941 32.189", "Si 5.786 5.785 18.595", "Si 5.790 7.712 19.958", "Si 7.715 3.863 21.322", "Si 7.719 5.790 22.684", "Si 1.946 1.941 24.049", "Si 1.949 3.867 25.410", "Si 3.876 11.568 26.786", "Si 3.882 1.950 28.145", "Si 5.799 9.641 29.513", "Si 5.800 11.572 30.868", "Si 7.729 7.681 32.254", "Si 5.786 9.635 18.594", "Si 5.789 11.561 19.956", "Si 7.716 7.715 21.322", "Si 7.719 9.643 22.682", "Si 1.944 5.793 24.048", "Si 1.944 7.723 25.406", "Si 3.875 3.870 26.772", "Si 3.874 5.807 28.116", "Si 5.809 1.957 29.512", "Si 5.793 3.903 30.856", "Si 7.731 11.560 32.213", "Si 3.857 5.801 33.580", "Si 5.887 2.028 34.952", "Si 5.746 3.895 36.436", "Si 0.106 11.258 37.756", "Si 3.929 9.640 33.591", "Si 5.745 5.752 34.956", "Si 5.804 7.670 36.323", "Si 7.670 4.572 37.721", "Si 3.881 1.986 33.648", "Si 5.859 9.619 34.966", "Si 5.906 0.057 36.242", "Si 0.081 7.157 37.665", "Si 0.055 5.780 33.686", "Si 1.836 2.023 34.875", "Si 1.900 3.848 36.397", "Si 3.830 0.636 37.117", "Si 7.756 9.623 33.575", "Si 2.023 5.804 35.064", "Si 2.056 7.753 36.433", "Si 3.847 2.954 37.601", "Si 7.694 2.000 33.469", "Si 1.994 9.587 34.920", "Si 1.808 0.033 36.116", "Si 4.051 7.695 37.916", "Ti 1.710 3.361 39.141", "Ti 4.654 9.127 40.045", "Si 3.087 7.206 40.546", "Si 3.178 5.408 38.863", "Si 2.441 4.316 41.348", "Ti 2.445 0.492 42.925", "Ti 5.554 6.329 43.842", "Si 4.029 4.349 44.236", "Si 4.670 5.215 41.809", "Si 3.963 2.449 42.597", "Ti 5.537 0.330 39.139", "Ti 0.872 6.149 40.007", "Si 6.989 4.303 40.469", "Si 7.053 2.367 39.001", "Si 6.280 1.385 41.346", "Ti 6.303 9.167 42.959", "Ti 1.698 3.449 43.832", "Si 0.176 1.495 44.222", "Si 0.860 2.401 41.693", "Si 0.114 11.149 42.649", "Ti 1.565 8.977 39.130", "Ti 4.729 3.329 40.094", "Si 3.174 1.417 40.413", "Si 3.114 11.001 39.039", "Si 2.398 10.051 41.358", "Ti 2.433 6.266 42.966", "Ti 5.549 0.552 43.843", "Si 4.015 10.150 44.215", "Si 4.692 11.060 41.679", "Si 3.983 8.224 42.619", "Pt 5.337 6.147 39.592", "Ti 0.863 0.446 40.114", "Si 7.059 10.006 40.621", "Si 6.698 9.224 38.446", "Si 6.340 7.207 41.422", "Ti 6.294 3.363 42.940", "Ti 1.702 9.204 43.836", "Si 0.177 7.252 44.219", "Si 0.863 8.139 41.642", "Si 0.103 5.358 42.589", "Si 3.269 1.514 45.107", "Ti 3.287 9.267 46.696", "Ti 6.396 3.537 47.593", "Si 4.865 1.581 47.960", "Si 5.546 2.517 45.434", "Si 4.811 11.230 46.342", "Si 4.121 10.283 48.867", "Ti 4.116 6.477 50.448", "Ti 7.240 0.749 51.349", "Si 5.712 10.340 51.711", "Si 6.406 11.284 49.179", "Si 5.650 8.437 50.100", "Si 4.971 7.536 52.580", "Ti 4.974 3.731 54.163", "Si 7.246 8.537 52.907", "Si 6.501 5.692 53.809", "Si 7.130 10.179 45.127", "Ti 7.133 6.379 46.698", "Ti 2.545 0.654 47.590", "Si 1.019 10.244 47.964", "Si 1.702 11.173 45.432", "Si 0.966 8.339 46.341", "Si 0.268 7.399 48.864", "Ti 0.267 3.590 50.447", "Ti 3.390 9.410 51.347", "Si 1.864 7.452 51.709", "Si 2.554 8.396 49.178", "Si 1.802 5.547 50.104", "Si 1.121 4.649 52.580", "Ti 1.124 0.843 54.163", "Si 3.396 5.649 52.907", "Si 2.651 2.805 53.809", "Si 3.274 7.297 45.117", "Ti 3.285 3.492 46.693", "Ti 6.397 9.313 47.594", "Si 4.866 7.356 47.962", "Si 5.547 8.292 45.438", "Si 4.813 5.455 46.340", "Si 4.122 4.506 48.865", "Ti 4.117 0.702 50.450", "Ti 7.241 6.523 51.350", "Si 5.713 4.564 51.712", "Si 6.407 5.508 49.178", "Si 5.649 2.663 50.099", "Si 4.971 1.762 52.580", "Ti 4.974 9.505 54.163", "Si 7.246 2.762 52.907", "Si 6.501 11.466 53.809", "Si 7.122 4.407 45.108", "Ti 7.135 0.607 46.695", "Ti 2.547 6.424 47.594", "Si 1.014 4.471 47.966", "Si 1.702 5.401 45.438", "Si 0.962 2.572 46.344", "Si 0.270 1.622 48.864", "Ti 0.268 9.365 50.447", "Ti 3.392 3.636 51.346", "Si 1.864 1.678 51.709", "Si 2.555 2.618 49.178", "Si 1.801 11.324 50.102", "Si 1.121 10.423 52.580", "Ti 1.124 6.618 54.163", "Si 3.396 11.424 52.907", "Si 2.651 8.579 53.809"]}, "notes_on_the_results": {"warnings": ["At the interface r²SCAN puts Pt 0.32 eV lower in place of Si, so the main values aren't those of its lowest site."]}, "run_times": ["r²SCAN relaxation in our DFT code, 31 runs (254 to 255 atoms): 380 to 945 s each on 16 vCPUs (AMD EPYC).", "search of the dopant's sites with the learned potential PET-MAD (254 atoms): 1,069 s on 16 vCPUs (Intel Xeon).", "r²SCAN single point in our DFT code, 11 runs (2 to 254 atoms): 3 to 870 s each on 16 vCPUs (AMD EPYC).", "r²SCAN single point in our DFT code, 14 runs (254 to 508 atoms): 401 to 1,150 s each on 32 vCPUs (AMD EPYC).", "run in our DFT code that needed a larger machine (254 atoms): 649 s on 16 vCPUs (AMD EPYC).", "r²SCAN relaxation in our DFT code, 5 runs (254 to 508 atoms): 517 to 1,000 s each on 32 vCPUs (AMD EPYC).", "run in our DFT code that needed a larger machine (254 atoms): 1,267 s on 60 vCPUs (Intel Xeon).", "r²SCAN single point in our DFT code (254 atoms): 2,033 s on 60 vCPUs (Intel Xeon).", "HSE06 single point in our DFT code, 8 runs (254 atoms): 157 to 603 s each on 32 vCPUs (AMD EPYC, Intel Xeon).", "HSE06 single point in our DFT code (2 atoms): 7 s on 16 vCPUs (AMD EPYC).", "HSE06 single point in our DFT code (6 atoms): 69 s on 16 vCPUs (AMD EPYC).", "r²SCAN band edges of a bulk crystal in our DFT code, 2 runs (2 atoms): 5 s each on 16 vCPUs (AMD EPYC).", "HSE06 band edges of a bulk crystal in our DFT code (2 atoms): 7 s on 16 vCPUs (AMD EPYC)."]}